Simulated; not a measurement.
{"formula": "MgZrN2", "space_group": "Pnma", "property": "relaxed structure and formation energy", "method": {"name": "r²SCAN", "program": "dft", "known_error": "On compounds other than oxides and halides in our tests, it missed measured formation enthalpies by 0.06 eV per atom and volumes by 1.6% on average. Its competing phases and elements may have used any of our builds. Put on one zero, their energies agreed within 0.13 meV per atom in nine of ten, but about one magnetic run in fifty ended in another state."}, "notes": ["A learned potential took the relaxation's first steps, and DFT finished it. No distortion of lower symmetry was looked for, except any that an order of spins or orbitals brings, so the crystal may be unstable against one.", "The hull is built from a list of measured and predicted phases of these elements, in the same method. Most of those were relaxed by a learned potential and then loosely by DFT, which in a few left the potential's cell as it was.", "In our tests the cohesive energies of 22 transition metals missed by 0.4 eV per atom on average, and a compound carries its elements' errors in proportion.", "A label such as N1 counts that element's sites, in the structure's order.", "The formation energy is relative to hcp Mg, ω-Zr (lower in r²SCAN than its usual form) and N₂ molecules.", "The relaxed crystal is itself among the listed phases, one from the Materials Project.", "The gap in r²SCAN is typically 20 to 30% too narrow, by our tests."], "values": {"formation_energy_eV_per_atom": -1.569, "energy_above_hull_meV_per_atom": 41, "cohesive_energy_eV_per_atom": 5.81, "band_gap_eV": 1.79, "gap_is_direct": false, "least_direct_gap_eV": 1.84, "density_g_per_cm3": 4.49, "volume_Å3_per_atom": 13.28, "magnetic_order": "none", "dimensions_of_bonding": 3, "is_polar": false, "nearest_neighbours_Å": {"Zr–N": 2.09, "Mg–N": 2.12}, "neighbours": {"Mg": "5 N at 2.12 to 2.24 Å [MgN₅ trigonal bipyramid]", "Zr": "5 N at 2.09 to 2.24 Å, 6 Mg (4 at 3.09 to 3.10 and 2 at 3.61 to 3.65 Å) and 4 Zr (2 at 3.17 and 2 at 3.67 Å) [ZrN₅ trigonal bipyramid]", "N1": "2 Zr at 2.09 and 2.11 Å and 3 Mg (1 at 2.12 and 2 at 2.24 Å)", "N2": "3 Zr (1 at 2.12 and 2 at 2.24 Å) and 2 Mg at 2.19 and 2.22 Å"}, "shortest_distances_of_other_pairs_Å": {"Mg–Mg": 3.02}, "lowest_mixture_of_other_formulas": [{"formula": "MgZr2N3", "space_group": "Pnma", "share_of_atoms": 0.75, "formation_energy_eV_per_atom": -1.739, "structure_is_from": "Alexandria"}, {"formula": "Mg3N2", "space_group": "Ia-3", "share_of_atoms": 0.208, "formation_energy_eV_per_atom": -0.922, "structure_is_from": "the Materials Project"}, {"formula": "N2", "space_group": "Pa-3", "share_of_atoms": 0.042, "formation_energy_eV_per_atom": -0.016, "structure_is_from": "the Materials Project"}], "energy_above_that_mixture_meV_per_atom": -71}, "structure": {"cell": {"a": 6.426, "b": 4.468, "c": 7.4}, "sites": [["Mg", "4c", 0.0786, 0.25, 0.119], ["Zr", "4c", 0.0893, 0.25, 0.6308], ["N", "4c", 0.4172, 0.25, 0.6302], ["N", "4c", 0.4194, 0.25, 0.1154]], "relaxed_in": "r²SCAN", "before_relaxation": {"source": "a calculated one from the Materials Project", "space_group": "Pnma", "cell": {"a": 6.47, "b": 4.505, "c": 7.459}, "sites": [["Mg", "4c", 0.0786, 0.25, 0.1192], ["Zr", "4c", 0.0889, 0.25, 0.6306], ["N", "4c", 0.4175, 0.25, 0.6293], ["N", "4c", 0.4191, 0.25, 0.1162]]}}, "notes_on_the_results": {"notes": ["Through its 5 N, Mg shares edges with 2 Mg and 4 Zr, and corners with 4 Mg (Mg–N–Mg 117 to 176°) and 4 Zr. Through its 5 N, Zr shares edges with 4 Mg and 2 Zr, and corners with 4 Mg and 4 Zr (Zr–N–Zr 122 to 173°).", "The crystal lies 41 meV per atom above another structure of this formula, one from the Materials Project in space group I4_1/amd. That structure has a formation energy of −1.609 eV per atom and 11.4 Å³ per atom, and is listed with 8 atoms in its primitive cell. On its own mesh of k-points, that structure's gap is 1.0 eV in r²SCAN.", "No moments survive from a start with parallel spins.", "The band gap is indirect, from Γ to a point near k = (0, 0, 0.24). At their nearest, the two edges' k-points lie 0.20 Å⁻¹ apart. The least direct gap lies at a point near k = (0, 0, 0.1). Here k is in the reciprocal axes of the conventional cell."]}, "run_times": {"relaxation_and_ground_state": ["The learned potential PET-MAD, first guess at the structure, which DFT may not use (16 atoms): 12 s on 4 vCPUs (AMD EPYC).", "r²SCAN single point, 2 runs (16 atoms): 15 s (54 k-points, spin-polarised) and 17 s (200 k-points) on 4 vCPUs.", "r²SCAN relaxation (16 atoms, 54 k-points, 6 steps): 13 s on 4 vCPUs (AMD EPYC).", "r²SCAN single point with band energies (16 atoms, 54 k-points, bands at 79 k-points): 9 s on 16 vCPUs (AMD EPYC).", "r²SCAN single point with band energies, 2 runs (16 atoms, 54 k-points): 9 s (bands at 14 k-points) and 11 s (bands at 18 k-points) on 4 vCPUs (AMD EPYC).", "Together these used 7.5 vCPU-minutes."]}}